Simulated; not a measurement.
{"formula": "CuAlSeS", "space_group": "I2_12_12_1", "property": "point defect", "of": {"defect": "N on S's site"}, "method": {"name": "HSE06 supercell at one k-point, with the atoms held where r²SCAN left them after a search in PBEsol, and corrected for its size", "program": "VASP 6.6.1, with our DFT code for the band gap and the permittivities, and pydefect 0.10.1 for the correction", "known_error": "Only two deep acceptors' levels were checked, which were 0.06 and 0.13 eV deeper than measured; it binds localised holes less deeply than our study in r²SCAN, by up to 2 eV in the widest gaps."}, "notes": ["Charges from +1 to −1 were calculated, in a supercell of 48 atoms whose images lie 10.2 Å apart. There, at one mean-value k-point, away from Γ, VASP relaxed ten defect structures with PBEsol, and then, with r²SCAN, the best at each charge that the defect held. A relaxation stops, often at its first step in the second functional, once it is predicted to gain under 4 meV more in the first or 8 meV in the second, and that gain is counted. One that runs out of steps may have up to 50 meV left. The size correction (after Kumagai and Oba) uses a static permittivity of 8.3 to 8.6 by axis.", "Only the nearest neighbours are listed, so longer bonds may be left out.", "The remaining notes are on the crystal's structure and ground state.", "r²SCAN puts Cu's and Ag's filled d levels too high, so such a compound's gap is typically 0.6 to 1.1 eV too narrow, and can close."], "caution": "Some of these results are doubtful; see the notes after them.", "values": {"host_band_gap_eV": 2.62, "stable_charges": [0, -1], "further_charges_may_be_stable": true, "transition_levels": [{"charges": "0/-1", "above_valence_band_eV": 0.58, "below_conduction_band_eV": 2.04}]}, "structure": {"cell": {"a": 5.447, "b": 5.436, "c": 10.765}, "sites": [["Cu", "4c", 0, 0.25, 0.1395], ["Al", "4c", 0, 0.25, 0.6297], ["Se", "4b", 0.25, 0.4978, 0], ["S", "4a", 0.2614, 0, 0.25]], "relaxed_in": "r²SCAN", "starting_structure": "a calculated one from the Materials Project"}, "ground_state": {"method": "r²SCAN", "program": "our DFT code", "energy_above_hull_meV_per_atom": 9, "magnetic_order": "none"}, "notes_on_the_results": {"notes": ["VASP then ran HSE06 on three of the defect's structures and on the perfect cell, with the atoms held. Those are the states that were stable in r²SCAN or might become so, and the hybrid hasn't tested any other charge. The valence-band top is the perfect cell's highest level, moved by r²SCAN's step from its k-point to the true top, and the gap of 2.6 eV is HSE06's by our DFT code.", "As the Fermi level rises through the gap, the defect's charge goes from 0 to −1. (0/−1) lies 0.58 eV above the valence-band top and 2.04 eV below the conduction-band bottom. No positive state was found to be stable in the gap (but no starting structure put a second hole into the first one's distortion).", "Counting from the valence-band top, the study from r²SCAN's energies, in the same gap, has (0/−1) at 0.70 eV. That study's energy at a charge of 0 isn't plain r²SCAN's, whose self-interaction tends to spread a carrier. The trapped hole's energy is taken from its orbital, as calculated in the same structure without that carrier.", "At a charge of −1, it has 2 Al at 1.82 Å and 2 Cu at 2.00 Å, where S had 2 Al at 2.28 Å and 2 Cu at 2.30 Å. At a charge of 0, with one unpaired electron and 74% of the atoms' spin on two Cu and one N, it has 2 Al at 1.86 Å and 2 Cu at 1.97 Å, where S had 2 Al at 2.28 Å and 2 Cu at 2.30 Å, and lies 0.3 Å off the site.", "With self-interaction taken out, the study in r²SCAN traps a hole 0.70 eV from the valence-band top, at a charge of 0. Methods can differ by half an eV or more on such a carrier, even on one structure.", "HSE06 often makes so wide a gap too narrow, by a few tenths of an eV or, in the widest, by over 2 eV, so levels may lie further from one edge or both than is given, and one just inside the true gap may be missed."]}, "run_times": {"this_property": ["Our DFT code, r²SCAN single point (8 atoms, 72 k-points): 6 s on 4 vCPUs (AMD EPYC 9R45).", "Our DFT code, HSE06 single point with band energies (8 atoms, 75 k-points, bands at 3 k-points): 55 s on 16 vCPUs (AMD EPYC).", "Our DFT code, r²SCAN single point with band energies (8 atoms, 128 k-points, bands at 4 k-points): 11 s on 4 vCPUs (AMD EPYC).", "Our DFT code, r²SCAN DFPT Γ-point phonons, permittivity and Born charges with their ground state (8 atoms, 96 k-points, further k-points of its own for the field's response): 32 s on 16 vCPUs (AMD EPYC).", "pydefect, finite-size charge corrections, 15 runs: 2 to 3 s each on 4 vCPUs, summing to 31 s.", "Its runs, timed or not, include those on the perfect crystal, and the semilocal search for the defect's structures."]}}